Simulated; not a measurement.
{"formula": "SnO2", "space_group": "P4_2/mnm", "property": "the elastic constants, and the bulk, shear and Young's moduli, in a hybrid", "method": {"name": "small strains in a hybrid, starting from the crystal as relaxed in B3LYP", "program": "dft", "run_in": "B3LYP", "as_run": ["The DFT code strained the relaxed crystal in B3LYP. Its stresses are corrected for a coarse k-mesh by runs of r²SCAN."], "in_general": "The crystal is strained slightly along each independent direction, in the hybrid that relaxed it and its own magnetic order. Each cell's atoms are relaxed on a coarse k-mesh, and r²SCAN's change of stress on a fine one corrects for that, except in a magnetic or correlated insulator, or where a strain nearly closes r²SCAN's gap. The moduli are Hill's means at 0 K. The DFT code relaxes the crystal and each strained cell's atoms, and gives the stresses. Our own scripts combine them and fit the constants."}, "notes": ["The DFT code strained the relaxed crystal in B3LYP. Its stresses are corrected for a coarse k-mesh by runs of r²SCAN."], "values": {"bulk_modulus_in_GPa": 193, "shear_modulus_in_GPa": 97, "Young's_modulus_in_GPa": 249}, "structure": {"cell": {"a": 4.801, "c": 3.215}, "sites": [["Sn", "2a", 0, 0, 0], ["O", "4f", 0.3063, 0.3063, 0]], "relaxed_in": "B3LYP", "starting_structure": "a measured one from the Crystallography Open Database"}, "notes_on_the_results": {"notes": ["Elastic constants in GPa (atoms relaxed under strains of about 1%, x along a and y in the plane of a and b): C₁₁ = 240, C₁₂ = 155, C₁₃ = 140, C₃₃ = 426, C₄₄ = 96.2, C₆₆ = 194.", "A polycrystal, by Hill's mean: bulk modulus 193 GPa, shear modulus 97.1 GPa, Young's modulus 249 GPa, Poisson's ratio 0.28.", "Held at the hybrid's lattice and not its own, and with its atoms relaxed, r²SCAN gives a bulk modulus of 185 GPa and a shear modulus of 96.2 GPa."]}, "run_times": {"this_calculation": ["r²SCAN relaxation in a fixed cell for the elastic constants, 5 runs (6 atoms, 216 k-points): from 7 s to 18 s (both of those: 3 steps) on 4 vCPUs, summing to 55 s.", "B3LYP relaxation in a fixed cell for the elastic constants, 4 runs (6 atoms, 64 k-points): from 15 s (2 steps) to 49 s (3 steps) on 16 vCPUs (AMD EPYC), summing to 1.8 min.", "r²SCAN single point for the elastic constants, 8 runs (6 atoms): from 2 s (64 k-points) to 7 s (216 k-points) on 4 vCPUs (AMD EPYC), summing to 32 s.", "Together these used 35 vCPU-minutes."]}}